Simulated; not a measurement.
{"material": "amorphous SiO₂/largely crystalline HfO₂ with an oxide layer of 75% Gd and 25% Zr", "family": "dipole layers between amorphous silica and largely crystalline hafnia", "design": {"dopant": "Zr", "codopant": "Gd", "share": 75}, "added_cations_1e14_per_cm2": {"Gd": 5.44, "Zr": 1.81}, "method": "Learned potentials made this structure. NEP89 quenched the two films, and PET-MAD relaxed them, and then, with every mass set to 25 u, melted the middle of the stack at 5000 K, held it at 3200 K for 4.5 ps, cooled it to 1400 K in 9 ps and then to 100 K, and relaxed it. r²SCAN in VASP at 420 eV (PAW, Γ point, dipole correction) then relaxed it for up to 12 steps, towards 0.12 eV/Å. Atoms tagged 0 stayed where the potentials put them, and those tagged 2 moved as one body. A threshold shift is the vacuum step of a blank, which is the same stack with a layer of HfO₂, less this stack's. The learned potential is poor for open 4f shells, so it melted Y in place of Gd, and only the DFT relaxation tells the two apart. There Gd is trivalent, with its 4f electrons held in the core, so their levels are left out of the gap. Our DFT code has no PAW file of Eu, Gd or Yb with 4f in the core, so VASP calculated these cells. The undoped ones are our DFT code's.", "check_against_measurements": "This method missed its check: for six elements, differences between mean shifts were 0.32 V off, where 0.25 was allowed and predicting no change gives 0.44. That supports a large change's direction, and not its size. The other quantities are unchecked. Measured with Gd alone, in other stacks: about −0.35 V from a cap of unknown dose, though +0.11 V without the gate's silicon overlayer (Caraveo-Frescas et al., Applied Physics Letters, 2012). No measured shift was compared for Zr.", "limits": "There is no silicon channel, gate metal or fixed charge, and the layer was put at the interface by hand. The potentials have no explicit long-range electrostatics. PET-MAD's energies favour large dipoles more than r²SCAN's do, so it probably exaggerates differences between layers. The slab's free faces can set its gap. The melt's height is fixed by an assumed volume for each oxide, which the added thickness mostly repeats.", "note": "This is one small glass. Its step scatters from glass to glass by 0.6 to 1.2 V, depending on the layer, so only the mean of many is a prediction. A state's shares are of its weight inside VASP's PAW spheres, and another division would give other shares.", "zero_of_the_shifts": "The blank only adds HfO₂ to HfO₂, which should shift nothing, yet its vacuum step lies 0.26 ± 0.05 V from that of the stack with no layer, for an unknown cause. So the zero of these shifts is unsure by about that much, and those from the blank were mostly more negative than the measured ones. This layer's mean shift is negative from the blank and positive from the stack with no layer, so the calculation doesn't show which way it moves a threshold.", "threshold_shift_of_all_cells_V": {"mean": -0.244, "standard_error": 0.07, "cells": 128, "mean_from_the_stack_with_no_layer": 0.021}, "r2SCAN": {"vacuum_step_hafnia_less_silica_eV": -1.281, "slab_gap_eV": 4.435, "highest_filled_state_shares": {"O": 0.96, "Si": 0.01, "Hf": 0.01, "Gd": 0.01, "Zr": 0.01}, "lowest_empty_state_shares": {"O": 0.14, "Si": 0.0, "Hf": 0.85, "Gd": 0.0, "Zr": 0.0}, "threshold_shift_V": -0.014, "largest_force_left_eV_per_angstrom": 0.353, "dopants": {"Gd": {"effective_coordination_number": 5.52, "oxygen_bond_angstrom": 2.333, "share_of_its_oxygens_on_Si": 0.48, "share_of_its_oxygens_on_Hf": 0.52}, "Zr": {"effective_coordination_number": 5.28, "oxygen_bond_angstrom": 2.079, "share_of_its_oxygens_on_Si": 0.64, "share_of_its_oxygens_on_Hf": 0.36}}, "Si_O_Si_bridges": 40, "oxygens_on_one_Si": 16, "O_O_bonds": 0}, "structure_from_the_learned_potentials": {"cell_angstrom": [10.5, 10.5, 29.0], "elements": "O O Si O O O O Si O O O Si O O O Si O Si Si O O O O O O O Si O Si Si O O O Si O O Si O Si O Si O O O O Si O O Si O Si O O O O Si O O Si O O Si Si O O Si Si O Si Si O O O O Hf O O O O O O O O O Hf Hf O Hf Hf O O Hf O Hf O O O Hf O Hf Hf O O O O O O Hf Hf O O O Hf Hf O O Hf O Hf O O Hf O O O Hf O O O O Hf Hf O Hf O O O Hf O O O O Hf Hf Gd O Gd O O O Gd O Zr Zr O O O O O Gd Gd Gd O O O", "tags": "100010011000011001001011001001101010111110011001111100111000010011110011221211122212221211122112112121212221221112121211222212211112221121112121111111111111111111111", "positions_angstrom": [[6.454, 9.557, 9.615], [10.329, 9.98, 5.368], [3.38, 1.358, 6.071], [6.757, 5.049, 8.265], [0.841, 9.356, 9.821], [6.169, 8.656, 5.568], [4.841, 9.188, 7.75], [0.538, 8.485, 14.006], [0.707, 8.384, 12.316], [3.032, 5.545, 5.143], [8.821, 7.913, 5.444], [7.364, 7.682, 6.111], [7.902, 3.769, 6.296], [7.64, 7.579, 10.64], [2.867, 2.498, 10.268], [0.332, 0.782, 6.186], [10.494, 8.426, 7.476], [3.941, 2.172, 9.104], [10.331, 9.633, 8.565], [9.469, 2.91, 8.292], [9.586, 4.854, 10.582], [4.723, 3.605, 8.892], [5.057, 6.016, 9.97], [4.499, 0.692, 9.733], [10.488, 4.592, 6.588], [1.016, 7.548, 5.177], [10.112, 3.692, 9.624], [3.54, 8.05, 5.805], [9.413, 3.357, 6.731], [4.281, 7.083, 10.934], [9.988, 2.357, 13.142], [0.295, 0.471, 7.79], [10.433, 2.378, 10.538], [10.304, 8.426, 5.846], [9.637, 7.719, 14.15], [1.853, 0.997, 5.751], [0.871, 9.746, 11.392], [0.308, 9.942, 14.698], [0.791, 3.165, 13.74], [5.276, 1.92, 12.081], [9.573, 1.697, 11.73], [9.912, 2.078, 5.864], [6.963, 6.157, 5.808], [6.517, 3.903, 10.767], [0.968, 4.522, 9.074], [3.625, 4.202, 5.909], [1.872, 6.428, 7.308], [2.287, 10.368, 11.818], [7.605, 8.498, 9.253], [0.738, 2.839, 15.338], [5.794, 4.655, 9.521], [10.06, 0.144, 11.759], [3.558, 1.579, 7.678], [3.666, 2.724, 5.219], [2.183, 2.413, 13.268], [4.894, 9.644, 9.301], [0.793, 4.685, 13.221], [4.324, 0.111, 5.604], [2.386, 6.914, 5.825], [5.187, 4.408, 6.276], [7.48, 7.823, 7.711], [7.052, 7.57, 12.243], [4.714, 9.126, 6.149], [2.556, 3.998, 7.132], [7.692, 6.364, 13.14], [7.284, 2.952, 14.885], [6.666, 2.738, 11.905], [7.965, 1.808, 11.527], [6.7, 4.818, 6.654], [1.29, 4.928, 7.544], [5.36, 7.391, 12.18], [8.865, 9.515, 9.173], [6.377, 5.702, 23.793], [1.127, 8.456, 22.032], [2.728, 3.165, 18.375], [1.119, 5.728, 21.841], [10.035, 4.554, 20.146], [1.482, 4.837, 17.893], [3.47, 2.06, 16.9], [4.631, 8.458, 22.02], [4.629, 0.483, 21.836], [6.377, 0.452, 23.788], [6.567, 6.416, 15.823], [2.874, 5.703, 23.787], [9.88, 9.576, 22.33], [8.125, 1.739, 23.425], [2.828, 4.499, 20.179], [8.126, 6.988, 23.422], [0.773, 0.856, 19.601], [0.976, 2.156, 17.927], [4.527, 4.196, 18.265], [4.627, 1.741, 23.419], [4.626, 3.206, 22.03], [4.598, 0.465, 19.735], [3.48, 5.349, 15.797], [9.877, 8.141, 23.857], [8.39, 4.947, 17.878], [7.868, 0.53, 19.534], [6.375, 8.143, 23.844], [4.591, 5.627, 19.716], [4.627, 6.993, 23.414], [1.824, 7.66, 14.568], [6.375, 2.893, 23.854], [8.162, 9.878, 17.938], [1.123, 3.204, 22.029], [9.874, 5.699, 23.793], [8.133, 8.453, 22.032], [9.672, 8.452, 18.49], [9.872, 4.323, 22.322], [9.873, 2.891, 23.85], [6.43, 4.878, 20.209], [5.389, 6.605, 18.092], [8.309, 5.656, 19.679], [2.873, 4.324, 22.322], [2.848, 1.717, 19.735], [2.88, 8.142, 23.844], [2.715, 8.686, 18.436], [9.88, 0.45, 23.801], [1.792, 6.368, 16.258], [2.976, 6.996, 19.569], [2.874, 2.892, 23.849], [2.88, 9.575, 22.319], [8.132, 0.477, 21.844], [4.628, 5.728, 21.837], [8.604, 7.874, 16.428], [1.125, 1.739, 23.421], [2.881, 0.451, 23.786], [6.295, 9.848, 20.26], [6.123, 9.297, 15.88], [4.319, 9.943, 18.029], [5.227, 5.039, 16.571], [6.377, 4.324, 22.324], [8.123, 3.2, 22.03], [1.124, 6.99, 23.421], [8.463, 3.991, 15.313], [3.269, 7.887, 16.658], [8.124, 5.727, 21.841], [1.139, 5.89, 19.696], [5.955, 3.285, 15.825], [2.924, 9.691, 20.211], [1.122, 0.481, 21.841], [10.002, 7.044, 19.9], [6.383, 9.576, 22.319], [6.761, 7.947, 17.297], [4.167, 8.567, 14.829], [4.095, 8.534, 10.165], [5.344, 0.97, 16.477], [9.865, 9.749, 20.078], [1.107, 10.005, 18.048], [6.163, 1.404, 18.717], [8.249, 9.684, 14.81], [7.458, 1.342, 15.163], [3.319, 1.552, 11.926], [8.56, 6.168, 15.014], [7.27, 8.951, 13.081], [3.638, 0.032, 15.085], [10.447, 5.689, 15.829], [2.849, 6.531, 11.369], [6.95, 3.37, 13.36], [1.756, 0.94, 15.987], [10.028, 3.807, 17.067], [0.76, 5.97, 11.566], [0.978, 7.417, 17.906], [7.829, 7.537, 18.97], [9.478, 1.718, 19.494]]}, "structure_after_r2SCAN": {"cell_angstrom": [10.5, 10.5, 29.0], "elements": "O O Si O O O O Si O O O Si O O O Si O Si Si O O O O O O O Si O Si Si O O O Si O O Si O Si O Si O O O O Si O O Si O Si O O O O Si O O Si O O Si Si O O Si Si O Si Si O O O O Hf O O O O O O O O O Hf Hf O Hf Hf O O Hf O Hf O O O Hf O Hf Hf O O O O O O Hf Hf O O O Hf Hf O O Hf O Hf O O Hf O O O Hf O O O O Hf Hf O Hf O O O Hf O O O O Hf Hf Gd O Gd O O O Gd O Zr Zr O O O O O Gd Gd Gd O O O", "tags": "100010011000011001001011001001101010111110011001111100111000010011110011221211122212221211122112112121212221221112121211222212211112221121112121111111111111111111111", "positions_angstrom": [[6.528, 9.591, 9.558], [10.329, 9.98, 5.368], [3.38, 1.358, 6.071], [6.757, 5.049, 8.265], [1.002, 9.39, 9.655], [6.169, 8.656, 5.568], [4.841, 9.188, 7.75], [0.639, 8.468, 13.69], [0.734, 8.366, 12.019], [3.032, 5.545, 5.143], [8.821, 7.913, 5.444], [7.364, 7.682, 6.111], [7.902, 3.769, 6.296], [7.592, 7.51, 10.569], [3.02, 2.4, 10.442], [0.332, 0.782, 6.186], [10.494, 8.426, 7.476], [3.961, 2.15, 9.144], [10.331, 9.633, 8.565], [9.469, 2.91, 8.292], [9.498, 4.862, 10.502], [4.723, 3.605, 8.892], [5.12, 5.983, 9.998], [4.6, 0.686, 9.695], [10.488, 4.592, 6.588], [1.016, 7.548, 5.177], [10.101, 3.718, 9.59], [3.54, 8.05, 5.805], [9.413, 3.357, 6.731], [4.315, 7.055, 10.905], [9.986, 2.315, 13.013], [0.295, 0.471, 7.79], [10.56, 2.43, 10.465], [10.304, 8.426, 5.846], [9.726, 7.728, 13.832], [1.853, 0.997, 5.751], [1.021, 9.75, 11.213], [0.462, 9.927, 14.382], [0.785, 3.157, 13.564], [5.483, 1.836, 12.087], [9.671, 1.67, 11.57], [9.912, 2.078, 5.864], [6.963, 6.157, 5.808], [6.602, 3.8, 10.611], [0.964, 4.571, 9.08], [3.625, 4.202, 5.909], [1.872, 6.428, 7.308], [2.442, 10.275, 11.704], [7.624, 8.473, 9.238], [0.73, 2.926, 15.163], [5.812, 4.626, 9.497], [10.221, 0.15, 11.595], [3.558, 1.579, 7.678], [3.666, 2.724, 5.219], [2.145, 2.254, 13.273], [4.96, 9.649, 9.286], [0.892, 4.617, 12.951], [4.324, 0.111, 5.604], [2.386, 6.914, 5.825], [5.187, 4.408, 6.276], [7.48, 7.823, 7.711], [7.087, 7.492, 12.171], [4.714, 9.126, 6.149], [2.556, 3.998, 7.132], [7.789, 6.304, 12.998], [7.533, 3.073, 14.573], [6.824, 2.662, 11.726], [8.077, 1.695, 11.294], [6.7, 4.818, 6.654], [1.29, 4.928, 7.544], [5.362, 7.334, 12.198], [8.93, 9.434, 9.264], [6.544, 5.897, 23.199], [1.294, 8.651, 21.438], [2.965, 3.318, 17.865], [1.285, 5.923, 21.247], [10.157, 4.752, 19.446], [1.721, 4.968, 17.414], [3.639, 2.235, 16.34], [4.797, 8.653, 21.427], [4.796, 0.678, 21.242], [6.544, 0.647, 23.194], [6.648, 6.718, 15.416], [3.041, 5.898, 23.193], [10.046, 9.771, 21.736], [8.292, 1.934, 22.832], [2.996, 4.681, 19.636], [8.292, 7.182, 22.829], [0.976, 1.002, 19.06], [1.25, 2.29, 17.539], [4.732, 4.378, 17.75], [4.794, 1.935, 22.825], [4.792, 3.401, 21.436], [4.775, 0.623, 19.164], [3.705, 5.481, 15.303], [10.043, 8.335, 23.264], [8.466, 5.448, 17.234], [8.055, 0.721, 18.972], [6.541, 8.338, 23.251], [4.753, 5.802, 19.181], [4.793, 7.188, 22.82], [1.931, 7.619, 14.124], [6.541, 3.088, 23.26], [8.377, 10.092, 17.379], [1.289, 3.398, 21.436], [10.04, 5.894, 23.199], [8.299, 8.648, 21.438], [9.873, 8.647, 17.964], [10.039, 4.517, 21.729], [10.04, 3.086, 23.256], [6.612, 5.074, 19.64], [5.531, 6.844, 17.657], [8.448, 5.944, 19.13], [3.04, 4.519, 21.729], [3.13, 1.897, 19.229], [3.047, 8.337, 23.25], [2.883, 8.836, 17.863], [10.047, 0.645, 23.208], [2.006, 6.45, 15.786], [3.145, 7.167, 19.022], [3.041, 3.087, 23.256], [3.046, 9.77, 21.725], [8.299, 0.672, 21.251], [4.794, 5.922, 21.243], [8.797, 8.031, 16.106], [1.292, 1.934, 22.828], [3.048, 0.646, 23.193], [6.468, 10.014, 19.669], [6.292, 9.488, 15.534], [4.406, 10.168, 17.438], [5.43, 5.243, 16.09], [6.543, 4.519, 21.73], [8.29, 3.394, 21.436], [1.29, 7.184, 22.828], [8.702, 4.052, 15.068], [3.45, 8.06, 16.097], [8.291, 5.922, 21.247], [1.335, 6.093, 19.128], [6.159, 3.479, 15.411], [3.079, 9.863, 19.634], [1.289, 0.676, 21.247], [10.19, 7.244, 19.355], [6.55, 9.77, 21.725], [6.916, 8.15, 16.93], [4.566, 8.662, 14.26], [4.213, 8.523, 10.175], [5.54, 1.165, 15.954], [10.01, 9.981, 19.542], [1.246, 10.125, 17.543], [6.337, 1.583, 18.186], [8.452, 9.817, 14.513], [7.658, 1.469, 14.854], [3.528, 1.383, 12.12], [8.741, 6.221, 14.877], [7.21, 8.911, 12.963], [3.95, 0.253, 14.234], [10.646, 5.774, 15.493], [2.875, 6.527, 11.28], [7.268, 3.451, 13.046], [1.958, 1.064, 15.449], [10.153, 3.89, 16.912], [0.758, 6.013, 11.385], [1.178, 7.561, 17.394], [7.99, 7.838, 18.589], [9.644, 1.921, 18.825]]}, "run_times": ["melt and quench of 2 cells with the learned potential PET-MAD, 64 runs (165 atoms): 2,067 to 12,737 s each on 4 vCPUs (AMD EPYC, Intel Xeon).", "r²SCAN relaxation in VASP, 128 runs (165 atoms): 1,001 to 4,158 s each on 16 vCPUs (AMD EPYC, Intel Xeon).", "HSE06 single point in VASP, 4 runs (165 atoms): 1,374 to 1,859 s each on 16 vCPUs (AMD EPYC, Intel Xeon)."]}